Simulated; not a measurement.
{"formula": "CaMg2I6", "space_group": "C2/m", "property": "orbital make-up of the electronic states", "method": {"name": "r²SCAN+rVV10, with Löwdin's projections of the states", "program": "our DFT code", "known_error": "In our tests on 61 crystals, our DFT code and VASP agreed within 0.05 eV on a centre and 1 point on a share nine times in ten, but another choice of orbitals often changes a share by 10 to 60% of itself, and typically moves a centre by 0.1 eV, or by 0.3 for an early metal's d and 0.7 for a metal's p."}, "notes": ["Our DFT code projects the states on free atoms' orbitals, made orthogonal by Löwdin's method, and our own script averages over energy, so counts and shares are approximate.", "A shell's centre is the mean energy of the middle 80% of its filled states, over all its element's atoms, and its marks are the means around their 10% and 90% points. Its count includes its share of the bonds, so a formally empty shell has one too.", "Energies are from the valence-band top, and states are counted down to −17 eV. A shell may have gaps between its marks, so its centre is a mean and needn't be a level. Weight in a distant band can pull a mark far out, and the centre too.", "The shares of the highest filled and the lowest empty state are means over any states that are degenerate with them. Those within 0.3 eV can differ, since a flatter band nearby can outweigh that state.", "The empty d shell of Ca is projected on for the shares, and not for the counts.", "The d shell of Ca is wide enough to take in part of the neighbours' states, so its weight in the filled states can be too high.", "These states are calculated without spin–orbit coupling, which would split I 5p.", "The remaining notes are on the crystal's structure and ground state.", "The gap of a halide in r²SCAN+rVV10 is typically 25 to 35% too narrow, by our tests.", "With spin–orbit coupling a gap in r²SCAN+rVV10 is usually too narrow, so it needn't be nearer the real one than the gap without."], "caution": "Some of these results are doubtful; see the notes after them.", "values": {"filled_shells": {"I 5p": {"electrons_per_atom": 5.6, "centre_eV": -1.44, "lower_mark_eV": -2.9, "upper_mark_eV": -0.5}}, "shares_within_0.3_eV_of_the_valence_band_top_percent": {"I 5p": 98, "Ca 3d": 1, "the rest": 1}, "shares_within_0.3_eV_of_the_conduction_band_bottom_percent": {"Ca 3d": 45, "I 5p": 9, "the rest": 46}, "shares_of_the_highest_filled_state_percent": {"I 5p": 99, "the rest": 1}, "shares_of_the_lowest_empty_state_percent": {"Ca 3d": 30, "I 5p": 10, "the rest": 60}}, "structure": {"cell": {"a": 15.767, "b": 4.245, "c": 10.141, "beta": 105.09}, "sites": [["Ca", "2a", 0, 0, 0], ["Mg", "4i", 0.3315, 0, 0.6624], ["I", "4i", 0.0357, 0, 0.3161], ["I", "4i", 0.3017, 0, 0.3656], ["I", "4i", 0.3533, 0, 0.9594]], "relaxed_in": "r²SCAN+rVV10", "starting_structure": "a calculated one from the Alexandria database"}, "ground_state": {"method": "r²SCAN+rVV10", "program": "our DFT code", "energy_above_hull_meV_per_atom": 11, "magnetic_order": "none"}, "notes_on_the_results": {"notes": ["The rest of the states lies in shells that aren't named, such as most elements' outer s, or in no orbital, as between the atoms. At the conduction-band bottom it is so large that the named shells are a poor description. Most metals' empty p shells aren't projected on, so their neighbours' counts and shares take in part of that weight.", "The remaining notes are on the crystal's structure and ground state.", "Learned potentials relaxed some other structures of this formula and put them higher, and DFT didn't calculate them, so one may still be lower."]}, "run_times": {"this_property": ["Our DFT code, r²SCAN+rVV10 single point with density of states, 2 runs (9 atoms, 108 k-points, 1,176-point k-mesh for the density of states): 64 to 68 s each on 16 vCPUs (Intel Xeon).", "Of these, the runs added for the analysis of the shells (methods run: r²SCAN+rVV10) used 18 vCPU-minutes.", "Of these, the runs added for the analysis of the band edges (methods run: r²SCAN+rVV10) used 17 vCPU-minutes.", "A calculation may also rest on runs that weren't added for it."]}}